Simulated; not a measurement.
{"formula": "Sr2YBiCu2O7", "space_group": "Ima2", "property": "electric field gradients and quadrupole couplings", "method": {"name": "r²SCAN+U (U = 3 eV on Cu)", "program": "dft", "known_error": "In our tests on 74 crystals, none a known magnet or with a U, 83 quadrupole couplings lay typically 10% from the measured ones, but small ones can be far off, and in four salts with nearly degenerate d orbitals Fe's Mössbauer splittings were mostly 1.6 to 3 times too large."}, "notes": ["The gradients are for atoms at rest. Vzz is the tensor's principal value of largest size. A coupling is the size of eQVzz/h, for the isotope's tabulated quadrupole moment Q (Stone, IAEA, INDC(NDS)-0833, 2021, and for Bi arXiv:2503.19488). A site's number counts its element's sites in the structure's order. The gradients are calculated with harder PAW data than usual, which can change the gradients at elements other than Bi by about a tenth.", "Spin–orbit coupling is left out, which can move the gradients at and beside Bi. In our tests it moved some heavy elements' by next to nothing, and Bi's in Bi₂Se₃ by over half.", "The gradients are those of the magnetic state, whose order, uneven filling of the orbitals or slight distortion can give a site a gradient or an asymmetry that the structure's symmetry forbids. Where it makes a site's atoms differ, the largest is given. An NQR line leaves out the hyperfine field of that order, which would split it.", "The remaining notes are on the crystal's structure and ground state.", "In our tests on ten oxides and oxychlorides of divalent Cu, the gap in r²SCAN with a U missed measured ones by 0.4 eV on average, and was from 1.0 too narrow to 0.4 too wide.", "r²SCAN+U can choose the wrong magnetic order, or give one to a crystal that really has none.", "Where Cu is beyond divalent, the gap and the moments can be false: r²SCAN with a U gave both to LaCuO₃, whose films are paramagnetic metals (Wang et al., arXiv:2504.07369, 2025)."], "caution": "Some of these results are doubtful; see the notes after them.", "values": {"sites": {"Sr": {"Vzz_1e21_V_per_m2": 4.0, "asymmetry": 0.21, "isotope": "87Sr", "quadrupole_coupling_size_MHz": 29.5, "highest_NQR_line_MHz": 4.91}, "Y": {"Vzz_1e21_V_per_m2": -2.58, "asymmetry": 0.13}, "Bi": {"Vzz_1e21_V_per_m2": 38.6, "asymmetry": 0.13, "Vzz_axis": "at 55° to its shortest bond (to O)", "isotope": "209Bi", "quadrupole_coupling_size_MHz": 394, "highest_NQR_line_MHz": 65.6}, "Cu": {"Vzz_1e21_V_per_m2": -10.6, "asymmetry": 0.02, "isotope": "63Cu", "quadrupole_coupling_size_MHz": 56.4, "highest_NQR_line_MHz": 28.2}, "O1": {"Vzz_1e21_V_per_m2": -7.5, "asymmetry": 0.96, "isotope": "17O", "quadrupole_coupling_size_MHz": 4.64, "highest_NQR_line_MHz": 1.24}, "O2": {"Vzz_1e21_V_per_m2": 8.74, "asymmetry": 0.28, "isotope": "17O", "quadrupole_coupling_size_MHz": 5.41, "highest_NQR_line_MHz": 1.6}, "O3": {"Vzz_1e21_V_per_m2": 8.68, "asymmetry": 0.26, "isotope": "17O", "quadrupole_coupling_size_MHz": 5.37, "highest_NQR_line_MHz": 1.59}, "O4": {"Vzz_1e21_V_per_m2": 3.14, "asymmetry": 0.39, "isotope": "17O", "quadrupole_coupling_size_MHz": 1.94, "highest_NQR_line_MHz": 0.567}}}, "structure": {"cell": {"a": 24.895, "b": 5.394, "c": 5.364}, "sites": [["Sr", "8c", 0.1385, 0.0069, 0], ["Y", "4a", 0, 0, 0.0052], ["Bi", "4b", 0.25, 0.0099, 0.5228], ["Cu", "8c", 0.0674, 0.5004, 0.0047], ["O", "4b", 0.25, 0.102, 0.9205], ["O", "8c", 0.0585, 0.7505, 0.2544], ["O", "8c", 0.0579, 0.2505, 0.2555], ["O", "8c", 0.1595, 0.4897, 1.0111]], "relaxed_in": "r²SCAN+U (U = 3 eV on Cu)", "starting_structure": "a calculated one from the Materials Project"}, "ground_state": {"method": "r²SCAN+U", "program": "dft", "energy_above_hull_meV_per_atom": 29, "magnetic_order": "antiferromagnetic"}, "notes_on_the_results": {"notes": ["Among the atoms of Bi, Vzz lies along 2 different directions.", "By Löwdin's projections, Bi's p orbital along the axis of Vzz holds 0.53 electrons, and the two across it 0.64 each on average. These counts move charge from anions to cations, so they compare only between sites with like neighbours, and to about 0.03 electron. In our tests an imbalance of under 0.2 electron followed the gradient poorly.", "Where the asymmetry is near 1, Vzz's sign and axis say little.", "The remaining notes are on the crystal's structure and ground state.", "The electrons with a U may settle in several states, and this is the lowest that a search found in this cell."]}, "run_times": {"this_property": ["r²SCAN+U single point with electric field gradients (26 atoms, 100 k-points, spin-polarised, 800 eV cutoff): 2.2 min on 16 vCPUs (AMD EPYC).", "r²SCAN+U single point (26 atoms, 100 k-points, spin-polarised): 1.7 min on 16 vCPUs (Intel Xeon).", "Together these used 62 vCPU-minutes."]}}